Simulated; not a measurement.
{"formula": "Sn3N4", "space_group": "Fd-3m", "property": "an insulator's quasiparticle gap, with spin–orbit coupling", "method": {"name": "G₀W₀ with spin–orbit coupling, starting from the crystal as relaxed in r²SCAN", "program": "dft", "run_in": "G₀W₀ with spin–orbit coupling", "as_run": ["G₀W₀ from r²SCAN, by the DFT code, on the structure that r²SCAN relaxed in the DFT code, with the screening's full dependence on frequency and without phonons. Each band edge is then moved as spin–orbit coupling moves it in r²SCAN."], "by_quantity": ["band gap, least direct gap: G₀W₀ from r²SCAN, plus r²SCAN's shift by spin–orbit coupling"], "in_general": "One step of many-body perturbation theory corrects the band edges, usually r²SCAN's. With elements beyond Ni, each then moves as spin–orbit coupling moves it in r²SCAN. Excitons and phonons are left out. On 23 heavy-atom crystals it missed measured gaps by 0.2 eV on average and 0.9 at worst, mostly too wide. Beyond those, CsF's was 0.8 too narrow. Copper's filled d levels make gaps about 1 eV too narrow, probably partly because our basis is incomplete. The DFT code calculates the quasiparticle levels, and r²SCAN's with and without the coupling. Our own scripts extrapolate the first in plane waves and k-points, interpolate them onto the crystal's denser bands, and add the coupling's effect.", "caveats": ["No parameter was fitted to measurement, but r²SCAN is G₀W₀'s usual start here because it came nearest to measured gaps in tests, which may have included this crystal."]}, "notes": ["G₀W₀ from r²SCAN, by the DFT code, on the structure that r²SCAN relaxed in the DFT code, with the screening's full dependence on frequency and without phonons. Each band edge is then moved as spin–orbit coupling moves it in r²SCAN."], "values": {"band_gap_by_G₀W₀_plus_r²SCAN's_shift_by_spin–orbit_coupling_in_eV": 1.58, "least_direct_gap_by_G₀W₀_plus_r²SCAN's_shift_by_spin–orbit_coupling_in_eV": 1.58, "excess_of_the_least_direct_gap_over_the_band_gap_by_G₀W₀_plus_r²SCAN's_shift_by_spin–orbit_coupling_in_eV": 0}, "structure": {"origin_choice": 2, "cell": {"a": 9.037}, "sites": [["Sn", "8a", 0.125, 0.125, 0.125], ["Sn", "16d", 0.5, 0.5, 0.5], ["N", "32e", 0.259, 0.259, 0.259]], "relaxed_in": "r²SCAN", "starting_structure": "a calculated one from the Materials Project"}, "notes_on_the_results": {"notes": ["Band gap in G₀W₀, with spin–orbit coupling: 1.58 eV, direct, at Γ. Other k-points, in another valley or along a flat band, lie so near an edge in energy that whether the gap is direct is too close to tell. Taken at face value, the valence band is 0.02 eV lower at L than at Γ. Without the coupling the band gap is 1.58 eV. The steps and the error that follow are of that gap.", "In r²SCAN, G₀W₀'s two edge states lie 0.92 eV apart. With bare exact exchange in place of r²SCAN's exchange and correlation they would lie 7.8 eV apart, so screening takes back 6.2 eV. The quasiparticles' weights Z are 0.76 at the top and 0.81 at the bottom.", "Convergence: 64 k-points, with the screening and the empty bands cut off at 100 eV, give an unconverged 1.44 eV. Extrapolating the mesh, from 27 and 64 points, changes that by +0.03 eV. Extrapolating the basis, by runs with harder PAW files and cutoffs of up to 260 eV on a coarser mesh, and by a remainder that is fitted to higher cutoffs in small cells, changes it by +0.10 eV. The numerical error is about ±0.06 eV, mostly from the basis."], "on_the_method": {"caveats": ["The numerical error is about ±0.06 eV, mostly from the basis."], "uncertainty_of_the_calculation": {"band gap": "0.06 eV"}}}, "run_times": {"this_calculation": ["G₀W₀@r²SCAN quasiparticle energies with their ground state, 6 runs (14 atoms): from 5 s (4 k-points, 481 bands, 100 eV screening cutoff) to 37 s (4 k-points, 1,842 bands, 260 eV screening cutoff) on 4 vCPUs (AMD EPYC), summing to 1.7 min.", "r²SCAN single point with band energies (14 atoms, 5×5×5 k-mesh, bands at 7 k-points): 4 s on 4 vCPUs (AMD EPYC).", "r²SCAN+SOC single point with band energies (14 atoms, 5×5×5 k-mesh, with a search for the band edges over many further k-points): 9 s on 16 vCPUs (Intel Xeon).", "Together these used 9.3 vCPU-minutes."]}}